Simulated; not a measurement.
{"formula": "ZrI2Cl", "space_group": "Amm2", "property": "spin–orbit splittings at the band edges", "method": {"name": "r²SCAN with spin–orbit coupling", "program": "dft", "known_error": "In our tests on 11 semiconductors with no atom heavier than tellurium, r²SCAN's split-off energies were typically 5% under the measured ones (in Carrier and Wei, arXiv:cond-mat/0403409), while its gaps are usually too narrow, and its spin splittings have had only one test against measurement (Sakano et al., arXiv:1205.3005)."}, "notes": ["The bands, and so the gap, were made self-consistent with spin–orbit coupling, with no atom moved.", "Coordinates of k are in the reciprocal axes of the conventional cell."], "caution": "The crystal's structure or ground state is in some doubt; see the notes after the results.", "structure": {"cell": {"a": 6.374, "b": 12.38, "c": 7.294}, "sites": [["Zr", "4c", 0.2425, 0, 0], ["I", "2a", 0, 0, 0.3353], ["I", "2b", 0.5, 0, 0.6671], ["I", "4d", 0, 0.174, 0.8475], ["Cl", "4e", 0.5, 0.1383, 0.1398]], "relaxed_in": "r²SCAN+rVV10", "starting_structure": "a calculated one from the Open Quantum Materials Database"}, "values": {"r²SCAN_gap_without_the_coupling_eV": 0.24, "r²SCAN_gap_with_the_coupling_eV": 0.24, "valence_top_at": "zone-boundary point k = (0.5, 0.5, 0.5)", "conduction_bottom_at": "zone-boundary point k = (0, 0.5, 0.5)", "valence_spin_splitting_meV": 0, "valence_spin_splitting_coefficient_α_eV_Å": "under 0.05", "conduction_spin_splitting_meV": 0, "conduction_spin_splitting_coefficient_α_eV_Å": "under 0.05"}, "ground_state": {"method": "r²SCAN+rVV10", "program": "dft", "energy_above_hull_meV_per_atom": 18, "magnetic_order": "none"}, "notes_on_the_results": {"notes": ["Without the coupling, neither edge is a threefold level that lies clear of the other bands, so no split-off energy is given.", "Spins at the valence edge: the band's two branches lie within 1 meV of each other. Near the zone-boundary point k = (0.5, 0.5, 0.5) they have no splitting that is linear in k, or one with a coefficient under 0.05 eV Å. The fit gives about 0.033, which is too small to be resolved here.", "Spins at the conduction edge: the band's two branches lie within 1 meV of each other. Near the zone-boundary point k = (0, 0.5, 0.5) they have no splitting that is linear in k, or one with a coefficient under 0.05 eV Å. The fit gives about 0.027, which is too small to be resolved here.", "The remaining notes are on the crystal's structure and ground state.", "Another structure of this formula, one from OQMD in space group Cmcm, lies 9 meV per atom below the crystal.", "In r²SCAN+rVV10, a gap as narrow as this crystal's is often half the real one, or less."]}, "run_times": {"this_property": ["r²SCAN single point, 2 runs (8 atoms): 10 s (36 k-points) and 26 s (120 k-points) on 4 vCPUs (Intel Xeon).", "r²SCAN single point with band energies (8 atoms, 96 k-points, bands at 86 k-points): 15 s on 16 vCPUs (Intel Xeon).", "r²SCAN single point with band energies, 2 runs (8 atoms, 96 k-points): 18 s (bands at 10 k-points) and 29 s (bands at 43 k-points) on 4 vCPUs (Intel Xeon).", "r²SCAN+SOC single point with band energies (8 atoms, 75 k-points, with a search for the band edges over many further k-points): 74 s on 16 vCPUs (Intel Xeon).", "Together these used 29 vCPU-minutes."]}}